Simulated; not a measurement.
{"formula": "ZnSe", "space_group": "F-43m", "property": "point defect", "of": {"defect": "Fe on Zn's site"}, "method": {"name": "r²SCAN supercell at one k-point, searched from several starting structures in PBEsol, corrected for its size, and set against HSE06's band edges, with the energies of the states that are stable or nearly so from a larger supercell of 128 atoms", "program": "VASP 6.6.1, with our DFT code for the band edges and the permittivity, and pydefect 0.10.1 for the correction", "known_error": "Twenty-nine levels of Ti to Cu, nearly all in tetrahedral semiconductors, were 0.2 eV from measured ones on average, but both in gaps of over 3.5 eV were 0.8 too high; formation energies were 0.5 eV off for Schottky and Frenkel pairs, nearly all in halides, and a like calculation of neutral oxygen vacancies was 0.8 eV off; those tests had no larger supercell. This method failed a later check on 3d metals on a host atom's site, though it would have passed without the cases in Ge. It missed 8 of 35 measured levels, and we allowed at most a fifth. With each missed one put at a band edge, it was off by 19% of the gap on average, and a guess of mid-gap by 23%. That leaves out 10 more, which it hadn't been run for. Of the 19 in hosts other than Ge it missed 1, and was off by 10%, against that guess's 24%."}, "notes": ["Where Fe has a partly filled d or f shell, its levels are less sure, since r²SCAN misplaces such a shell.", "The remaining notes are on the crystal's structure and ground state.", "The gap in r²SCAN is typically 20 to 30% too narrow, by our tests."], "caution": "Some of these results are doubtful; see the notes after them.", "values": {"host_band_gap_eV": 2.42, "stable_charges": [1, 0, -1], "transition_levels": [{"charges": "+1/0", "above_valence_band_eV": 0.76, "below_conduction_band_eV": 1.66}, {"charges": "0/-1", "above_valence_band_eV": 2.37, "below_conduction_band_eV": 0.04}], "formation_energy_with_fermi_level_at_valence_band_top_eV": {"+1": -0.42, "0": 0.34, "-1": 2.71}, "formation_energy_with_fermi_level_in_mid_gap_eV": 0.34, "growth_for_these_energies": {"favours_the_defect": "most", "chemical_potentials_from_elements_at_0_K_eV": {"Fe": 0.0, "Zn": -0.88}, "in_equilibrium_with": ["solid FeSe from the Materials Project"]}, "unpaired_electrons": {"+1": 5, "0": 4, "-1": 3}, "capture_of_a_carrier": {"charge_before": 1, "captures": "electron", "zero_phonon_line_eV": 1.66, "relaxation_energy_eV": 0.22, "mean_phonon_energy_meV": 24, "huang_rhys_factor": 8.9, "classical_barrier_to_nonradiative_capture_eV": 2.42, "emission_peak_if_radiative_eV": 1.44, "emission_width_at_300_K_eV": 0.26}}, "measured": ["Measured on ZnSe (F-43m): defect level above the valence band 1.25 eV (for Fe, single donor (0/+)).", "Measured on ZnSe (F-43m): defect level above the valence band 1.25 eV (for Fe, donor (0/+), substitutional on cation site).", "Measured on ZnSe (F-43m): defect level above the valence band 1.1 eV (for Fe, donor (0/+), substitutional on cation site)."], "structure": {"cell": {"a": 5.666}, "sites": [["Zn", "4a", 0, 0, 0], ["Se", "4c", 0.25, 0.25, 0.25]], "relaxed_in": "r²SCAN", "starting_structure": "a measured one from the Crystallography Open Database"}, "ground_state": {"method": "r²SCAN", "program": "our DFT code", "energy_above_hull_meV_per_atom": 0, "magnetic_order": "none"}, "notes_on_the_results": {"notes": ["Charges from +2 to −2 were calculated, in a supercell of 54 atoms whose images lie 12.0 Å apart. There, at one mean-value k-point, away from Γ, VASP relaxed 25 defect structures with PBEsol, and then, with r²SCAN, the best at each charge that the defect held. A relaxation stops, often at its first step in the second functional, once it is predicted to gain under 4 meV more in the first or 8 meV in the second, and that gain is counted. One that runs out of steps may have up to 50 meV left. The size correction (after Kumagai and Oba) uses a static permittivity of 9.5.", "Aligned by the mean electrostatic potential, HSE06's valence-band top lies 0.33 eV below r²SCAN's, and its conduction-band bottom 0.22 eV above r²SCAN's, whose gap is 1.86 eV with the supercell's settings. Unless it is said below, a deep level stays put while those edges move, so its depth changes by that edge's shift.", "With r²SCAN, VASP also relaxed the states that are stable or nearly so in a larger supercell, of 128 atoms whose images lie 16.0 Å apart, and corrected them likewise. That changed their energies by −0.01 eV at +1, 0.00 eV at 0 and −0.01 eV at −1. The results include those changes, while the structures, the relaxation that follows a capture and any other state's energy are the first cell's. Counting from the valence-band top, the first cell alone gave (+1/0) at 0.75 eV; (0/−1) at 2.38 eV.", "At a charge of 0, with four unpaired electrons and 93% of the atoms' spin on one Fe, it has 4 Se at 2.47 Å, where Zn had 4 Se at 2.45 Å. At a charge of −1, with three unpaired electrons and 98% of the atoms' spin on one Fe, it has 4 Se at 2.44 Å, where Zn had 4 Se at 2.45 Å. At a charge of +1, with five unpaired electrons and 83% of the atoms' spin on one Fe, it has 4 Se at 2.43 Å, where Zn had 4 Se at 2.45 Å.", "At a charge of +1 the defect can capture an electron from the conduction-band bottom, which frees 1.66 eV. The atoms then move, by 1.4 amu^½ Å in mass-weighted distance, and give 0.22 eV to phonons, so the emission peaks at 1.44 eV. Of that relaxation, 0.09 eV is the correction for the cell's size, mostly for the ions' polarisation beyond it. The motion and its forces are only those within the cell. By the forces that set off that motion, the phonons' mean energy is 24 meV, and so the Huang–Rhys factor is 8.9. That makes the band 0.17 eV wide at half its height in the cold, and 0.26 eV at 300 K. The two states' parabolas cross 2.4 eV up, which is the classical barrier to capture without light. Any error in HSE06's gap passes into these energies. Stiff modes rule the phonons' mean energy, so the Huang–Rhys factor is a lower bound. This isn't the light of a transition within Fe's own d or f shells, which wasn't calculated. In our tests in GaN, this method's emission peaks were 0.15 to 0.9 eV too low.", "With the Fermi level at the valence-band top, the formation energy is 1.25 eV at a charge of +2. By these runs that charge is never stable, and in a larger cell the defect may not keep it.", "With the Fermi level less than 0.42 eV above the valence-band top its energy is below zero, so it would form until it had pushed the Fermi level back.", "The level (0/−1) lies inside r²SCAN's own conduction band, and would leave the gap if it moved with that edge to HSE06's. The level (0/−1) lies so near the conduction-band bottom that the charge −1 may not be stable. An electron that might trap itself beside it wasn't sought. Only the nearest neighbours are listed, so longer bonds may be left out. HSE06 often makes so wide a gap too narrow, by a few tenths of an eV or, in the widest, by over 2 eV, so levels may lie further from one edge or both than is given, and one just inside the true gap may be missed. The edges' error also passes into the formation energies of charged states, and of those with a shallow or localised carrier.", "The functionals r²SCAN, HSE06 and DD-RSH-CAM agree that this defect can turn positive (a donor level), but not on whether it can also turn negative (an acceptor level): in r²SCAN it is stable at a charge of +1, 0 and −1; in HSE06 and DD-RSH-CAM at +1 and 0. A level counts here however deep it is, and needn't dope the crystal. The one level that can be compared is (+1/0): r²SCAN, HSE06 and DD-RSH-CAM put it 31%, 14% and 20% of the way up their gaps, and differ by 17% of the gap. These results aren't independent: each hybrid starts from r²SCAN's structures and spins and tries no other charge, and r²SCAN takes HSE06's band edges.", "Across a series of dopants on Zn's site in this crystal, r²SCAN, HSE06 and DD-RSH-CAM mostly agree on the trend of the levels that all three give as values. Among 9 dopants, 42 pairs of those levels have the same charges and lie at least 5% of the gap apart in some functional, and all three put 40 of these pairs in the same order. That leaves out any level that one of them doesn't settle, on which they may agree less. On whether a dopant can turn positive, negative, both or neither anywhere in the gap, they agree for 8 of the 11 whose stable charges all three give."]}, "run_times": {"this_property": ["Our DFT code, r²SCAN single point (2 atoms, 6×6×6 k-mesh): 4 s on 4 vCPUs (Intel Xeon).", "Our DFT code, HSE06 single point (2 atoms, 6×6×6 k-mesh): 4 s on 16 vCPUs (Intel Xeon).", "Our DFT code, r²SCAN single point with band energies (2 atoms, 7×7×7 k-mesh, bands at 4 k-points): 4 s on 4 vCPUs (Intel Xeon).", "Our DFT code, r²SCAN DFPT Γ-point phonons, permittivity and Born charges with their ground state (2 atoms, 7×7×7 k-mesh, 10×10×10 k-mesh for the density and further k-points of its own for the field's response): 21 s on 4 vCPUs (Intel Xeon).", "pydefect, finite-size charge corrections, 29 runs: 2 to 3 s each on 4 vCPUs, summing to 64 s.", "Its runs, timed or not, include those on the perfect crystal, and any on an element, but not those behind its hull of competing phases."]}}